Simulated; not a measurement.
{"formula": "Sn2BiSb2", "space_group": "R-3m", "property": "optical response and colour of a metal", "method": {"name": "r²SCAN+rVV10", "program": "dft", "known_error": "In our tests on 21 metals, its reflectance near 633 nm missed the measured one by 4 percentage points in the median, but by 19 to 28 in copper, TiN and AuAl₂, and in an earlier test by 38 in VN."}, "notes": ["The spectrum is that of independent particles, without local fields or spin–orbit coupling. The free electrons' damping isn't calculated, but taken as 0.1 eV. The transitions between bands are smeared by 0.1 eV, and their lifetimes, which would smooth peaks and dips, are left out.", "A reflectance is a flat surface's at normal incidence, and the colour is that of its mirror reflection in daylight. They and ε are means over polarisations. The film is free-standing and has that mean ε, and the sunlight is AM1.5G. The sphere is far smaller than the wavelength, and a value for a range is a mean over photon energy.", "The lowest plasmon is taken as the first energy at which ε₁ rises through zero with an ε₂ under 2, or under 5 if that zero is sharp. The strongest peak of energy loss can lie far higher. Over 8 eV ε₁ often grazes zero, so the plasmon can be many eV wide, and another zero could have counted. Its energy hasn't been tested against measurement."], "structure": {"cell": {"a": 4.332, "c": 27.386}, "sites": [["Sn", "6c", 0, 0, 0.2009], ["Bi", "3a", 0, 0, 0], ["Sb", "6c", 0, 0, 0.4044]], "relaxed_in": "r²SCAN+rVV10", "starting_structure": "a calculated one from the Alexandria database"}, "values": {"unscreened_plasma_energy_of_free_electrons_eV": 7.96, "least_unscreened_plasma_energy_over_polarisations_eV": 7.61, "polarisation_of_plasmon_and_onset": "along c", "lowest_plasmon_eV": 14.58, "interband_onset_eV": null, "reflectance_percent": {"450 nm": 91, "550 nm": 91, "633 nm": 91, "650 nm": 91}, "permittivity_at_633_nm": {"ε1": -39, "ε2": 13}, "interband_ε2": {"0.5 eV": 210, "0.75 eV": 152, "1 eV": 74, "1.25 eV": 43, "1.5 eV": 29, "2 eV": 11, "3 eV": 3.0, "5 eV": 1.6}, "plasmonic_quality_−ε1/ε2_at_633_nm": 3.0, "colour_CIELAB": {"L*": 96, "a*": 0, "b*": 0, "C*": 0}, "sunlight_absorbed_by_an_opaque_piece_percent": 10, "daylight_through_a_10_nm_film_percent": 18, "width_of_hyperbolic_range_eV": 0.0, "absorption_of_a_small_sphere_in_water_um2_per_um3": {"400 to 700 nm": 3.9, "700 to 1350 nm": 0.93}, "mean_interband_ε2_from_800_to_2500_nm": 100}, "ground_state": {"method": "r²SCAN+rVV10", "program": "dft", "energy_above_hull_meV_per_atom": 44, "magnetic_order": "none"}, "notes_on_the_results": {"notes": ["The free electrons' plasma energy is 7.96 eV (7.6 across c and 8.6 along c). The plasmon is given for light polarised along c, where the crystal conducts best. That polarisation's ε₁ first rises through zero at 5.73 eV, but with an ε₂ of 4.6 that is too damped to count as a plasmon. With such a loss a zero counts only if its width is under a fifth of its energy, and this one's width is 5.23 eV. The lowest zero that is sharp, or has little loss, is the plasmon at 14.58 eV. By axis, the lowest plasmons are: 5.06 eV across c and none under 8 eV (a zero at 5.73 eV is too damped) along c.", "Up to 8 eV, the mean ε₂ of the transitions between bands has local peaks of 248 at 0.6 eV and 8.3 at 6.0 eV. For light polarised along c, the ε₂ of the transitions between bands is already over 1 at 0.3 eV, the lowest energy that is looked at, so no onset is given. A clear window, in which it stays under 1 just above the plasmon, is looked for only where the plasmon lies under 5 eV.", "Between 0.5 and 5 eV, a small sphere of it in water absorbs with its most prominent peak at 4.45 eV, where its cross-section for each volume is 401 μm² per μm³ and ε is −3.5 + 0.99i for the polarisation that absorbs most. The sphere's plasmon needs ε₁ near −3.5 and a small ε₂.", "From 5.06 eV to 5.72 eV, ε₁ is negative for one polarisation and positive for another, and that is the widest of several such stretches. But to count as hyperbolic it has to be larger in size than ε₂ in both, and no such range is 0.05 eV wide. Within that stretch it comes nearest at 5.16 eV, where ε is 0.60 + 2.6i across c and −0.43 + 2.0i along c."]}, "run_times": {"this_property": ["r²SCAN+rVV10 single point with independent-particle optics (5 atoms, 400 k-points, 79 bands, k·p interpolation between the k-points): 41 s on 4 vCPUs (AMD EPYC)."]}}